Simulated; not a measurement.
{"formula": "AgTe2S", "space_group": "Cm", "property": "electric field gradients and quadrupole couplings", "method": {"name": "r²SCAN+rVV10", "program": "dft", "known_error": "In our tests on 74 crystals, 83 quadrupole couplings of various elements lay typically 10% from the measured ones, and within 25% four times in five, though small ones can be far off."}, "notes": ["The gradients are for atoms at rest. Vzz is the tensor's principal value of largest size. A coupling is the size of eQVzz/h, for the isotope's tabulated quadrupole moment Q (Stone, IAEA, INDC(NDS)-0833, 2021). A site's number counts its element's sites in the structure's order.", "Spin–orbit coupling is left out, which can move the gradients at and beside Te. In our tests it moved some heavy elements' by next to nothing, and Bi's in Bi₂Se₃ by over half."], "caution": "Some of these results are doubtful; see the notes after them.", "structure": {"cell": {"a": 7.971, "b": 3.872, "c": 7.11, "beta": 109.28}, "sites": [["Ag", "2a", 0, 0, 0], ["Te", "2a", 0.2708, 0, 0.7707], ["Te", "2a", 0.5169, 0, 0.4714], ["S", "2a", 0.6566, 0, 0.2173]], "relaxed_in": "r²SCAN+rVV10", "starting_structure": "a calculated one from the Alexandria database"}, "values": {"sites": {"Ag": {"Vzz_1e21_V_per_m2": 4.86, "asymmetry": 0.11}, "Te1": {"Vzz_1e21_V_per_m2": -49.8, "asymmetry": 0.61}, "Te2": {"Vzz_1e21_V_per_m2": 42.2, "asymmetry": 0.2}, "S": {"Vzz_1e21_V_per_m2": 11.3, "asymmetry": 0.14, "Vzz_axis": "towards a neighbouring Te", "isotope": "33S", "quadrupole_coupling_size_MHz": 18.9, "highest_NQR_line_MHz": 9.5}}}, "ground_state": {"method": "r²SCAN+rVV10", "program": "dft", "energy_above_hull_meV_per_atom": 85, "magnetic_order": "none"}, "notes_on_the_results": {"notes": ["By Löwdin's projections, S's p orbital along the axis of Vzz holds 1.30 electrons, and the two across it 1.66 each on average. These counts move charge from anions to cations, so they compare only between sites with like neighbours, and to about 0.03 electron. In our tests such counts followed large changes of a gradient, but not always those of about 10%.", "At Ag, Te1 and Te2, a coarser mesh of k-points may change the gradient by up to a quarter, or by 0.04 × 10²¹ V/m² where it is small."]}, "run_times": {"this_property": ["r²SCAN+rVV10 single point with electric field gradients, 2 runs (4 atoms): 17 s (3,872 k-points) and 42 s (9,900 k-points) on 16 vCPUs (AMD EPYC).", "r²SCAN+rVV10 single point (4 atoms, 2,268 k-points): 18 s on 16 vCPUs (AMD EPYC).", "Together these used 21 vCPU-minutes."]}}